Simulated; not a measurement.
{"title": "Diffusion of W through Ru, by vacancies", "series": ["Guests in Ru, on the host's site", "W in elemental metals, on the host's site"], "method": "Plane-wave PAW DFT in our DFT code, in a neutral periodic cell of the ideal crystal, of fixed size, at 0 K, with no zero-point energy or spin–orbit coupling. The learned potential PET-OMat-S 1.0 proposed starting structures, and gives none of the values. r²SCAN relaxed them with quicker settings: a 3×3×2 k-mesh, a smearing of 0.2 eV, coarser grids, larger cores for a host's late metals, and plane waves that fade out around 390 eV. r²SCAN's energies are single points at those structures, on a 6×6×5 mesh (interpolated from a coarser one) with that cutoff at 450 eV and a search for lower electronic and magnetic states, and are extrapolated from a smearing of 0.1 eV to none. PBEsol, RPBE and optB86b-vdW gave single points on the coarse mesh, with spin only where r²SCAN has moments and with those structures stretched to each one's own lattice, and take r²SCAN's correction for the mesh.", "search": "The potential found 8 forms and tried 31 paths between them. r²SCAN then made 9 relaxations, screened the saddles that could matter by single points, and made 13 climbing-image elastic bands, from bent starts. No saddle's vibrations were calculated. The search allows one vacancy, within 4.8 Å of the guest, and at most one host atom on a wrong site, so it leaves out clusters of vacancies. This is diffusion through the perfect lattice, while in a real film grain boundaries are often much faster.", "definitions": "The migration barrier is the highest saddle of the lowest path found on which the guest can travel without end, over the defect's lowest form. The pair has to travel as a whole, so the vacancy must also get round the guest, or leave it and come back. A binding energy is positive where the two attract. The activation energies are the highest saddle over the lone guest on its site, with and without the cost of making the vacancy, and hold at low temperature while few guests are paired. But where a vacancy costs less than the binding energy, most guests on these sites are paired in equilibrium, so the one with equilibrium vacancies counts from the pair, and equals the migration barrier. Clusters aren't allowed for. A guest that prefers another sort of site has to pay that difference too. A removed host atom joins the host. A relaxation volume is by how much the defect would swell the crystal at a fixed shape (which the bulk modulus also assumes), and directions are on the conventional cell's three axes.", "known_errors": "Against measurements, the main method's activation energies were 7% off on average (0.23 eV, and at worst 32% too low, for Pt in Pt) for self-diffusion in 9 metals, and 6% off on average (0.22 eV, and at worst 17% too high, for Al in Zr) for 14 solutes in Ni, W, Ti and Zr. Differences between guests in one host were off by 0.28 eV, which is 74% of their mean size, and 10 of the 11 over 0.3 eV had the right sign. That misses our mark for the differences. The barrier wasn't checked apart from the other terms. In tests, a final mesh 1.6 times as dense moved 9 barriers by 0.01 eV on average (0.4% of their size, and 0.03 eV at most), and 21 vacancies' formation energies by 0.03 eV on average (1.4% of their size, and 0.13 eV at most). Cells of twice the size moved 14 barriers by 0.09 eV on average (3.0% of their size, and 0.39 eV at most), and 12 vacancies' formation energies by 0.07 eV on average (2.3% of their size, and 0.29 eV at most). VASP in our DFT code's place moved 7 barriers by 0.01 eV on average (0.3% of their size, and 0.02 eV at most), and 4 vacancies' formation energies by 0.01 eV on average (0.3% of their size, and 0.02 eV at most). The search can miss a lower path or form. Of 53 routes that a test searched again, twice as hard and with other potentials, 4 ended with a saddle or a resting form over 0.1 eV lower, and 2 with one that much higher, by up to 23% of the barrier. Binding energies are less sure in proportion. The denser mesh moved 7 of them by 0.03 eV on average (9% of their size, and 0.06 eV at most), and the larger cells moved 10 by 0.04 eV (10%, and 0.14 eV at most).", "host": {"name": "Ru", "structure": "hexagonal close-packed", "space_group": "P6_3/mmc (194)", "r²SCAN lattice constants, Å": [2.704, 2.704, 4.263], "r²SCAN bulk modulus, GPa": 338, "supercell": "96 sites, at least 10.82 Å from their images"}, "values": {"migration barrier, eV": {"r²SCAN": 2.34, "PBEsol": 2.42, "RPBE": 2.14, "optB86b-vdW": 2.28}, "vacancy's formation energy, eV": {"r²SCAN": 2.82, "PBEsol": 3.04, "RPBE": 2.65, "optB86b-vdW": 2.93}, "activation energy with equilibrium vacancies, eV": {"r²SCAN": 5.15, "PBEsol": 5.45, "RPBE": 4.78, "optB86b-vdW": 5.2}, "binding energy of the lowest pair, eV": {"r²SCAN": 0.01, "PBEsol": 0.01, "RPBE": 0.01, "optB86b-vdW": 0.01}, "activation energy at a fixed concentration of vacancies, eV": {"r²SCAN": 2.33, "PBEsol": 2.41, "RPBE": 2.13, "optB86b-vdW": 2.26}, "r²SCAN binding energy of a pair 4.68 Å apart, eV": 0.0, "the path's highest hop that moves the guest": {"in which": "the guest moves 2.49 Å", "its top over the lowest pair, eV": {"r²SCAN": 1.81, "PBEsol": 1.84, "RPBE": 1.68, "optB86b-vdW": 1.75}}, "directions": "That barrier is for travel in all three dimensions.", "agreement": "r²SCAN, PBEsol, RPBE and optB86b-vdW put the migration barrier from 2.14 to 2.42 eV, a spread of 12% of r²SCAN's value."}, "rates": {"about": "Each is log₁₀ of a rate in s⁻¹, as ν exp(−E/kT) with that functional's energy. ν is 4.2 THz, the frequency in a sine-shaped well of the limiting hop's r²SCAN height, length and mass. That leaves out the entropy and the number of equivalent hops, which can add two or more decades, and an error of 0.1 eV is 0.75 decades at 400 °C.", "one pair's passages over the highest saddle": {"100 °C": {"r²SCAN": -19.0, "PBEsol": -20.1, "RPBE": -16.2, "optB86b-vdW": -18.1}, "400 °C": {"r²SCAN": -4.9, "PBEsol": -5.5, "RPBE": -3.4, "optB86b-vdW": -4.4}, "800 °C": {"r²SCAN": 1.6, "PBEsol": 1.3, "RPBE": 2.6, "optB86b-vdW": 1.9}}, "one guest atom's, with equilibrium vacancies": {"100 °C": {"r²SCAN": -56.9, "PBEsol": -61.0, "RPBE": -51.9, "optB86b-vdW": -57.6}, "400 °C": {"r²SCAN": -25.9, "PBEsol": -28.2, "RPBE": -23.2, "optB86b-vdW": -26.3}, "800 °C": {"r²SCAN": -11.6, "PBEsol": -13.0, "RPBE": -9.8, "optB86b-vdW": -11.8}}}, "the lowest form, in r²SCAN": {"form": "The guest is on a site of Ru, 0.08 Å from its centre. Empty site: Ru (2.6 Å from the guest).", "guest's nearest atoms' distances, Å": {"Ru": [2.63, 2.63, 2.64, 2.64, 2.68, 2.68, 2.68, 2.72, 2.72, 2.76, 2.76]}, "guest's Bader charge, e": 0.89, "guest's Bader volume, Å³": 13.9, "guest's moment, μB": 0.0, "relaxation volume, Å³": -2.1, "atoms around the guest (x y z from it, Å)": "Ru -0.05 1.60 2.08; Ru -1.41 -0.76 2.08; Ru 2.64 0.02 -0.05; Ru 1.31 -2.30 -0.05; Ru 1.32 -0.76 -2.21; Ru -0.04 1.58 -2.17; Ru -1.39 -0.75 -2.17; Ru 1.33 2.38 -0.05; Ru -1.40 -2.34 -0.05; Ru -1.41 2.38 -0.06; Ru -2.76 0.03 -0.06"}, "the highest saddle, in r²SCAN": {"on a hop in which": "an atom of Ru moves 2.58 Å", "that atom's nearest atoms' distances, Å": {"Ru": [2.44, 2.45, 2.45, 2.46, 2.93, 2.95, 2.99, 2.99]}, "guest's nearest atoms' distances, Å": {"Ru": [2.65, 2.65, 2.66, 2.66, 2.66, 2.66, 2.66, 2.71, 2.72, 2.72, 2.73, 2.75]}, "guest's Bader charge, e": 0.91, "guest's Bader volume, Å³": 12.8, "guest's moment, μB": 0.0, "relaxation volume, Å³": 0.7, "atoms around the guest (x y z from it, Å)": "Ru 0.00 1.56 2.14; Ru -1.36 -0.80 2.13; Ru -1.36 -0.78 -2.15; Ru 1.36 -0.78 -2.14; Ru 0.00 1.58 -2.14; Ru 2.66 0.10 -0.08; Ru 1.41 -0.80 2.12; Ru -1.36 2.35 -0.01; Ru -1.35 -2.35 0.00; Ru -2.72 0.01 0.00; Ru 1.39 -2.35 0.01; Ru 1.35 2.39 -0.01"}, "path": {"about": "Energies here are r²SCAN's with the quicker settings, over form A, which is the lowest with the final ones. These hops can be repeated without end, and each round advances the guest by 2.13 Å along [0 0 1] on average.", "forms": {"A": {"energy, eV": 0.0, "form": "The guest is on a site of Ru, 0.08 Å from its centre. Empty site: Ru (2.6 Å from the guest)."}, "B": {"energy, eV": 0.0, "form": "The guest is on a site of Ru, 0.0 Å from its centre. Empty site: Ru (4.6 Å from the guest)."}, "C": {"energy, eV": 0.03, "form": "The guest is on a site of Ru, 0.0 Å from its centre. Empty site: Ru (4.7 Å from the guest)."}}, "hops": [{"from": "A", "to": "B", "in which": "an atom of Ru moves 2.67 Å", "top, eV": 2.43}, {"from": "B", "to": "C", "in which": "an atom of Ru moves 2.58 Å", "top, eV": 2.49}, {"from": "C", "to": "B", "in which": "an atom of Ru moves 2.58 Å", "top, eV": 2.49}, {"from": "B", "to": "A", "in which": "an atom of Ru moves 2.67 Å", "top, eV": 2.43}, {"from": "A", "to": "A", "in which": "the guest moves 2.49 Å", "top, eV": 1.93}]}, "run_times": ["r²SCAN relaxation of the perfect supercell, in our DFT code (96 atoms): 94 s on 16 vCPUs (AMD EPYC).", "r²SCAN single points at the full cutoff, on the fine mesh with a search for lower electronic states, and on the coarse mesh, in our DFT code, 9 runs (95 to 96 atoms): 871 to 1,894 s each on 16 vCPUs (AMD EPYC, Intel Xeon).", "single points in PBEsol, RPBE, optB86b-vdW, in our DFT code, 4 runs (95 to 96 atoms): 179 to 2,933 s each on 8 vCPUs (AMD EPYC).", "relaxations of a reference crystal or molecule in each functional, in our DFT code, 4 runs (1 to 2 atoms): 5 to 13 s each on 8 vCPUs (AMD EPYC).", "a search for forms and paths with the learned potential PET-OMat-S 1.0, which only proposes structures (95 atoms): 163 s on 8 vCPUs (Intel Xeon).", "a stretch of the search for the lowest path, which is many r²SCAN relaxations and elastic bands, in our DFT code, 3 runs (95 atoms): 3 to 2,982 s each on 16 vCPUs (AMD EPYC).", "a search for single sites' forms with the learned potential PET-OMat-S 1.0, which only proposes structures, 2 runs (95 to 96 atoms): 71 to 113 s each on 4 vCPUs (AMD EPYC).", "r²SCAN relaxations of one site, in our DFT code, 2 runs (95 to 96 atoms): 80 to 272 s each on 8 vCPUs (AMD EPYC)."]}